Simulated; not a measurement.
{"formula": "Rb2WF7", "space_group": "Pmn2_1", "property": "band gap", "method": {"name": "HSE06, without phonons or spin–orbit coupling", "program": "dft", "known_error": "In our one test on a magnet of a 4d or 5d metal HSE06's gap was about 2 eV wider than the measured one, and in 44 magnetic insulators of 3d metals it missed by 0.7 eV on average."}, "notes": ["The least direct gap is taken within one spin.", "Spin–orbit coupling, which is left out, may change this gap.", "An atomic sphere holds only a third to three quarters of a 4d or 5d ion's spin.", "Coordinates of k are in the reciprocal axes of the conventional cell.", "The remaining notes are on the crystal's structure and ground state.", "The gap in r²SCAN+U may be too narrow, but a U on Mo or W can also open a gap in a crystal that is really a metal.", "The magnetic orders were compared without spin–orbit coupling, which is strong on W, and can change which is lowest.", "r²SCAN+U can choose the wrong magnetic order, or give one to a crystal that really has none.", "A U can give moments to a compound with one d electron that really has none, as it does the metal SrVO₃, and VO₂, whose ions really pair.", "With a U, an order of the d orbitals can distort a crystal far more than it really does."], "caution": "The crystal's structure or ground state is in some doubt; see the notes after the results.", "structure": {"cell": {"a": 6.018, "b": 10.349, "c": 5.873}, "sites": [["Rb", "2a", 0, 0.0063, 0], ["Rb", "2a", 0, 0.3573, 0.4968], ["W", "2a", 0, 0.7593, 0.5088], ["F", "2a", 0, 0.9499, 0.4941], ["F", "4b", 0.193, 0.6089, 0.5231], ["F", "4b", 0.2098, 0.7976, 0.2631], ["F", "4b", 0.2205, 0.8047, 0.741]], "relaxed_in": "r²SCAN+U (U = 3 eV on W)", "starting_structure": "a guess, made by putting other elements into another crystal's structure, and relaxing or resizing it with learned potentials"}, "values": {"band_gap_eV": 2.05, "gap_type": "indirect", "valence_top_at": "zone-boundary point k = (0.5, 0, 0.5)", "conduction_bottom_at": "zone-boundary point k = (0, 0.5, 0.5)", "least_direct_gap_eV": 2.09, "least_direct_gap_at": "zone-boundary point k = (0.5, 0, 0.5)", "band_gap_with_spin_orbit_eV": null, "sizes_of_the_largest_moments_within_atomic_spheres_μB": {"W": 0.47}}, "ground_state": {"method": "r²SCAN+U", "program": "dft", "energy_above_hull_meV_per_atom": 0, "band_gap_eV": 2.05, "band_gap_with_spin_orbit_eV": 2.04, "magnetic_order": "ferromagnetic", "kind_of_order_is_decided_in_this_method": false}, "notes_on_the_results": {"notes": ["Both edges belong to the majority spin.", "HSE06 with spin–orbit coupling isn't set up here for magnets. The change that the coupling makes in r²SCAN+U would leave a gap of 2.04 eV, but what it does to this partly filled shell there needn't hold in HSE06.", "The remaining notes are on the crystal's structure and ground state.", "The crystal's relaxation began in space group Pmmn with 20 atoms in the primitive cell, and didn't keep that symmetry.", "The magnetic order is undecided, since the lowest states are too close to rank with confidence."]}, "run_times": {"this_property": ["HSE06 single point with band energies, 2 runs (20 atoms, 18 k-points, bands at 7 k-points, spin-polarised): 1.7 to 1.8 min each on 16 vCPUs (Intel Xeon).", "PBEsol+U single point, 2 runs (20 atoms, 8 k-points, spin-polarised): 8 to 10 s each on 4 vCPUs (Intel Xeon).", "PBEsol+U search for the lowest filling of the orbitals (20 atoms, 8 k-points, spin-polarised, light settings): 2.0 min on 4 vCPUs (Intel Xeon).", "Together these used 66 vCPU-minutes."]}}